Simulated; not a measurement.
{"formula": "CuS3O9", "space_group": "Cc", "property": "phonon spectrum", "method": {"name": "harmonic phonons by finite displacements in r²SCAN", "program": "The DFT code for the forces and phonopy 4.13 for the dynamical matrices, with our own scripts for the force constants, their interpolation and the sums", "known_error": "In our tests of r²SCAN on magnetic insulators, mostly with a U, the highest optical frequency at Γ, without any longitudinal shift, was typically 1% from the measured one and at worst 35% (17 crystals), and the entropy, which lacks the spins' part, up to 22% too low (4). Those tests had phonopy's usual interpolation, and not this one, which hasn't been tested against measurement. It's least sure for the softest sound waves, which it can make too stiff or too soft, and so for the displacements, above all in layers, chains or molecules."}, "notes": ["The force constants are from frozen waves at 8 distinct wavevectors, on a superlattice that is at least 14 Å across.", "Its magnetic state has less symmetry than its space group, as has any distortion that comes with it, which can split modes, and where it makes two kinds of one named point, the softer is listed.", "The LO–TO splitting is from Born charges and ε∞ found by perturbation theory with PBEsol+U, on the crystal as relaxed in PBEsol+U, with a U of 7 eV on Cu, so the longitudinal modes and the highest frequency are less sure than the rest.", "The optical frequencies at Γ are without the shift of the longitudinal modes.", "The sums over the modes are given whether or not the crystal survives to each temperature, and leave out anharmonicity, thermal expansion and the spins' part.", "An instability between the calculated wavevectors could be missed, as could a weak one to a uniform strain.", "The Debye temperature is that of a Debye spectrum with the same mean frequency, and can lie far from the usual one, which rests on the sound waves.", "Wavevectors q are in the reciprocal axes of the conventional cell.", "The remaining notes are on the crystal's structure and ground state.", "r²SCAN binds monovalent Cu in oxides too weakly against divalent Cu and the metal, by about 0.1 eV for each Cu atom in our test against measurement. So it makes Cu₂O unstable against CuO and Cu, though the real one is stable.", "r²SCAN can choose the wrong magnetic order, or give one to a crystal that really has none."], "caution": "The crystal's structure or ground state is in some doubt; see the notes after the results.", "structure": {"cell": {"a": 13.399, "b": 7.485, "c": 8.819, "beta": 126.75}, "sites": [["Cu", "4a", 0, 0.2422, 0], ["S", "4a", 0.1026, 0.457, 0.8038], ["S", "4a", 0.2379, 0.039, 0.7593], ["S", "4a", 0.364, 0.4897, 0.6234], ["O", "4a", 0.0514, 0.3308, 0.6548], ["O", "4a", 0.0801, 0.3531, 0.251], ["O", "4a", 0.0824, 0.4232, 0.947], ["O", "4a", 0.1643, 0.0405, 0.0726], ["O", "4a", 0.253, 0.4335, 0.9143], ["O", "4a", 0.3202, 0.3352, 0.6608], ["O", "4a", 0.3321, 0.0756, 0.4106], ["O", "4a", 0.3925, 0.3534, 0.2418], ["O", "4a", 0.4629, 0.46, 0.601]], "relaxed_in": "r²SCAN", "starting_structure": "a calculated one from the Alexandria database"}, "values": {"has_imaginary_modes": false, "highest_frequency_cm-1": 1374, "optical_frequencies_at_gamma_cm-1": [58, 66, 74, 78, 84, 86, 88, 97, 106, 106, 115, 117, 118, 121, 132, 133, 140, 144, 150, 152, 159, 160, 170, 173, 185, 186, 194, 204, 204, 252, 260, 293, 298, 315, 317, 332, 333, 374, 404, 452, 458, 493, 498, 519, 522, 523, 530, 550, 553, 573, 574, 588, 588, 650, 650, 712, 717, 734, 740, 1026, 1029, 1071, 1090, 1108, 1138, 1140, 1146, 1152, 1201, 1288, 1300, 1339, 1339, 1349, 1359], "highest_longitudinal_frequency_at_gamma_cm-1": 1374, "frequencies_at_zone_boundary_cm-1": {"q = (1/2, 1/2, 0)": [30, 40, 59, 62, 66, 71, 73, 74, 91, 95, 101, 103, 107, 113, 116, 121, 128, 131, 137, 138, 145, 153, 155, 159, 164, 168, 174, 184, 187, 189, 211, 218, 233, 259, 280, 299, 310, 315, 332, 335, 398, 415, 450, 454, 490, 497, 516, 525, 527, 540, 550, 553, 572, 578, 590, 592, 647, 650, 714, 716, 733, 759, 1024, 1032, 1077, 1086, 1122, 1133, 1139, 1142, 1183, 1203, 1293, 1301, 1339, 1344, 1354, 1370], "q = (1, 0, 0)": [34, 40, 56, 60, 65, 73, 78, 88, 88, 93, 98, 101, 102, 116, 119, 121, 124, 125, 133, 140, 150, 151, 159, 162, 173, 173, 178, 178, 185, 186, 208, 224, 229, 270, 275, 278, 309, 313, 332, 340, 418, 420, 447, 447, 491, 493, 513, 522, 523, 550, 551, 557, 575, 576, 590, 592, 646, 649, 714, 716, 731, 790, 1019, 1046, 1081, 1085, 1117, 1136, 1138, 1140, 1141, 1232, 1297, 1298, 1332, 1346, 1353, 1370], "q = (0, 0, 1/2)": [42, 42, 48, 48, 74, 74, 83, 83, 96, 96, 99, 99, 106, 106, 119, 119, 128, 128, 143, 143, 146, 146, 158, 158, 166, 166, 175, 175, 194, 194, 219, 219, 237, 237, 279, 279, 313, 313, 334, 334, 413, 413, 451, 451, 497, 497, 522, 522, 536, 536, 555, 555, 573, 573, 588, 588, 650, 650, 716, 716, 753, 753, 1028, 1028, 1082, 1082, 1129, 1129, 1140, 1140, 1192, 1192, 1304, 1304, 1338, 1338, 1361, 1361], "q = (1, 0, 1/2)": [44, 44, 56, 56, 75, 75, 79, 79, 90, 90, 99, 99, 107, 107, 118, 118, 119, 119, 140, 140, 146, 146, 156, 156, 166, 166, 184, 184, 190, 190, 208, 208, 260, 260, 297, 297, 310, 310, 332, 332, 399, 399, 452, 452, 492, 492, 521, 521, 533, 533, 553, 553, 579, 579, 590, 590, 647, 647, 718, 718, 743, 743, 1029, 1029, 1081, 1082, 1128, 1128, 1140, 1140, 1202, 1202, 1294, 1294, 1340, 1340, 1361, 1361], "q = (1/2, 1/2, 1/2)": [45, 50, 53, 57, 62, 69, 74, 86, 88, 102, 102, 107, 108, 113, 116, 119, 123, 128, 136, 139, 143, 146, 157, 161, 166, 169, 178, 179, 182, 190, 208, 218, 249, 258, 278, 294, 310, 316, 330, 336, 390, 419, 448, 456, 491, 497, 519, 522, 528, 531, 553, 553, 567, 582, 589, 594, 646, 652, 714, 719, 740, 742, 1024, 1030, 1078, 1085, 1136, 1138, 1140, 1150, 1170, 1202, 1292, 1300, 1340, 1343, 1359, 1367]}, "dispersion_cm-1": {"(ζ, 0, 0)": {"ζ = 0": [0, 0, 0, 58, 66, 74, 78, 84, 86, 88, 102, 106, 108, 116, 117, 118, 125, 133, 134, 140, 144, 152, 154, 160, 160, 170, 173, 186, 189, 194, 204, 206, 260, 269, 294, 298, 315, 317, 332, 333, 374, 403, 452, 458, 493, 498, 522, 523, 530, 550, 550, 562, 573, 585, 588, 588, 649, 650, 715, 717, 740, 803, 1029, 1044, 1071, 1091, 1108, 1139, 1140, 1147, 1152, 1201, 1300, 1303, 1339, 1348, 1350, 1359], "ζ = 1/2*": [26, 33, 53, 61, 62, 72, 74, 84, 88, 95, 97, 103, 108, 109, 113, 119, 128, 133, 137, 142, 144, 150, 154, 162, 167, 172, 173, 181, 187, 189, 206, 214, 252, 266, 282, 291, 311, 313, 332, 337, 398, 411, 450, 454, 492, 496, 520, 522, 526, 549, 550, 559, 575, 580, 589, 589, 648, 650, 716, 716, 735, 797, 1024, 1045, 1076, 1089, 1111, 1139, 1140, 1144, 1145, 1217, 1300, 1300, 1335, 1347, 1351, 1365], "ζ = 1": [34, 40, 56, 60, 65, 73, 78, 88, 88, 93, 98, 101, 102, 116, 119, 121, 124, 125, 133, 140, 150, 151, 159, 162, 173, 173, 178, 178, 185, 186, 208, 224, 229, 270, 275, 278, 309, 313, 332, 340, 418, 420, 447, 447, 491, 493, 513, 522, 523, 550, 551, 557, 575, 576, 590, 592, 646, 649, 714, 716, 731, 790, 1019, 1046, 1081, 1085, 1117, 1136, 1138, 1140, 1141, 1232, 1297, 1298, 1332, 1346, 1353, 1370]}, "(0, ζ, 0)": {"ζ = 0": [0, 0, 0, 58, 66, 74, 78, 84, 86, 88, 97, 106, 106, 115, 117, 118, 121, 132, 137, 140, 147, 150, 153, 159, 162, 170, 174, 185, 187, 195, 204, 208, 252, 264, 293, 300, 315, 325, 332, 333, 374, 404, 454, 458, 494, 498, 519, 522, 528, 533, 550, 553, 573, 574, 587, 591, 650, 650, 712, 718, 734, 741, 1026, 1030, 1074, 1090, 1108, 1138, 1143, 1146, 1195, 1201, 1288, 1302, 1339, 1346, 1349, 1374], "ζ = 1/2*": [35, 48, 56, 59, 64, 69, 70, 86, 88, 95, 103, 105, 108, 112, 118, 119, 120, 126, 133, 144, 147, 148, 156, 159, 164, 175, 181, 182, 185, 187, 203, 216, 240, 255, 288, 295, 310, 316, 331, 336, 399, 411, 450, 455, 492, 495, 516, 525, 527, 535, 551, 556, 566, 582, 589, 593, 646, 652, 713, 718, 734, 752, 1023, 1034, 1076, 1086, 1122, 1134, 1139, 1143, 1177, 1212, 1291, 1301, 1339, 1343, 1354, 1372], "ζ = 1": [34, 40, 56, 60, 65, 73, 78, 88, 88, 93, 98, 101, 102, 116, 119, 121, 124, 125, 133, 140, 150, 151, 159, 162, 173, 173, 178, 178, 185, 186, 208, 224, 229, 270, 275, 278, 309, 313, 332, 340, 418, 420, 447, 447, 491, 493, 513, 522, 523, 550, 551, 557, 575, 576, 590, 592, 646, 649, 714, 716, 731, 790, 1019, 1046, 1081, 1085, 1117, 1136, 1138, 1140, 1141, 1232, 1297, 1298, 1332, 1346, 1353, 1370]}, "(0, 0, ζ)": {"ζ = 0": [0, 0, 0, 58, 66, 74, 78, 84, 86, 88, 98, 106, 106, 116, 117, 118, 122, 132, 133, 140, 144, 150, 152, 160, 160, 170, 173, 186, 186, 194, 204, 207, 260, 260, 296, 298, 317, 318, 333, 334, 375, 403, 452, 458, 493, 498, 521, 523, 530, 543, 550, 559, 573, 578, 588, 588, 649, 651, 713, 717, 740, 771, 1029, 1030, 1071, 1090, 1108, 1140, 1140, 1152, 1181, 1201, 1300, 1307, 1339, 1340, 1358, 1359], "ζ = 1/4*": [27, 28, 43, 60, 64, 68, 81, 82, 91, 92, 99, 108, 108, 111, 114, 123, 125, 130, 135, 141, 144, 151, 156, 156, 162, 170, 172, 182, 188, 190, 212, 214, 249, 254, 284, 290, 313, 315, 333, 335, 393, 411, 451, 455, 494, 498, 521, 522, 532, 540, 551, 559, 572, 576, 588, 588, 650, 651, 714, 717, 743, 765, 1028, 1029, 1074, 1088, 1114, 1139, 1140, 1147, 1184, 1198, 1302, 1306, 1339, 1339, 1359, 1360], "ζ = 1/2": [42, 42, 48, 48, 74, 74, 83, 83, 96, 96, 99, 99, 106, 106, 119, 119, 128, 128, 143, 143, 146, 146, 158, 158, 166, 166, 175, 175, 194, 194, 219, 219, 237, 237, 279, 279, 313, 313, 334, 334, 413, 413, 451, 451, 497, 497, 522, 522, 536, 536, 555, 555, 573, 573, 588, 588, 650, 650, 716, 716, 753, 753, 1028, 1028, 1082, 1082, 1129, 1129, 1140, 1140, 1192, 1192, 1304, 1304, 1338, 1338, 1361, 1361]}}, "density_of_states": {"bin_width_cm-1": 100, "percent_of_modes": [14, 25, 8, 6, 7, 13, 3, 5, 0, 0, 5, 7, 3, 6]}, "mean_frequency_cm-1": 486, "mean_frequency_by_element_cm-1": {"Cu": 186, "S": 571, "O": 492}, "debye_temperature_of_the_mean_frequency_K": 933, "widest_gap_cm-1": 213, "branch_groups": [{"branches": 30, "range_cm-1": [0, 197], "kinetic_energy_percent": {"O": 64, "S": 23, "Cu": 12}}, {"branches": 10, "range_cm-1": [203, 340], "kinetic_energy_percent": {"O": 71, "Cu": 19}}, {"branches": 2, "range_cm-1": [374, 420], "kinetic_energy_percent": {"O": 83}}, {"branches": 2, "range_cm-1": [447, 461], "kinetic_energy_percent": {"O": 96}}, {"branches": 2, "range_cm-1": [490, 499], "kinetic_energy_percent": {"O": 91}}, {"branches": 10, "range_cm-1": [513, 594], "kinetic_energy_percent": {"O": 71, "S": 28}}, {"branches": 2, "range_cm-1": [646, 652], "kinetic_energy_percent": {"O": 71, "S": 28}}, {"branches": 2, "range_cm-1": [712, 719], "kinetic_energy_percent": {"O": 61, "S": 38}}, {"branches": 2, "range_cm-1": [731, 806], "kinetic_energy_percent": {"O": 85, "S": 15}}, {"branches": 2, "range_cm-1": [1019, 1046], "kinetic_energy_percent": {"O": 94}}, {"branches": 2, "range_cm-1": [1071, 1091], "kinetic_energy_percent": {"O": 82, "S": 18}}, {"branches": 6, "range_cm-1": [1108, 1232], "kinetic_energy_percent": {"O": 64, "S": 36}}, {"branches": 2, "range_cm-1": [1288, 1309], "kinetic_energy_percent": {"O": 58, "S": 42}}, {"branches": 4, "range_cm-1": [1332, 1374], "kinetic_energy_percent": {"O": 57, "S": 43}}], "zero_point_energy_meV_per_atom": 90.5, "vibrational_free_energy_meV_per_atom": {"50 K": 90, "100 K": 88, "200 K": 76, "298 K": 58, "600 K": -28, "1000 K": -195}, "vibrational_entropy_J_per_K_mol_atoms": {"50 K": 2.4, "100 K": 6.9, "200 K": 14.6, "298 K": 20.6, "600 K": 33.9, "1000 K": 45.4}, "isochoric_heat_capacity_J_per_K_mol_atoms": {"50 K": 4.4, "100 K": 8.7, "200 K": 13.5, "298 K": 16.5, "600 K": 21.3, "1000 K": 23.4}, "isochoric_specific_heat_at_298_K_J_per_g_K": 0.708, "mean_on_site_force_constant_N_per_m": {"Cu": 176, "S": 1035, "O": 376}, "rms_displacement_along_one_axis_at_298_K_Å": {"Cu": 0.115, "S": 0.129, "O": 0.155}, "rms_displacement_along_one_axis_at_0_K_Å": {"Cu": 0.046, "S": 0.053, "O": 0.071}, "rms_displacement_by_axis_at_298_K_Å": {"Cu": {"a": 0.119, "b": 0.114, "c": 0.106}, "S": {"a": 0.135, "b": 0.117, "c": 0.136}, "O": {"a": 0.16, "b": 0.157, "c": 0.149}}}, "ground_state": {"method": "r²SCAN", "program": "dft", "energy_above_hull_meV_per_atom": 29, "magnetic_order": "antiferromagnetic"}, "notes_on_the_results": {"notes": ["For the interpolation, each force constant, apart from the dipoles' part, which is summed by Ewald's method, is shared among its pair's periodic images, with weights that fall as the seventh power of their distance, and the shares are then adjusted to meet Born and Huang's conditions of rotational invariance and zero stress. That leaves the modes at the superlattice's own wavevectors as they were calculated.", "The zone's boundary is listed only where a wave doubles the cell. The softest mode there has 56% of its kinetic energy on O, 28% on S and 16% on Cu. O moves furthest.", "The forces are those of its calculated antiferromagnetic order at 0 K.", "The dispersion's lines are in the reciprocal axes of the conventional cell, and run from Γ up to the wave that doubles the primitive cell. A point with * is interpolated, which is least sure for the lowest branches, and can make a real mode imaginary, or an imaginary one real. At ζ = 0 the longitudinal modes have their shift for that direction. The moments make some equivalent directions unlike. Each line is only one of those, and its indices don't say which.", "The remaining notes are on the crystal's structure and ground state.", "Without a U, the gap in r²SCAN of a compound with moments on an open d shell can be several times too narrow."]}, "run_times": {"this_property": ["r²SCAN single point, 703 runs (spin-polarised): from 39 s (52 atoms, 48 k-points) to 5.8 min (104 atoms, 24 k-points) on 16 vCPUs, summing to 27 h.", "PBEsol+U single point, 3 runs (52 atoms, spin-polarised): from 23 s (18 k-points) to 87 s (75 k-points) on 16 vCPUs (AMD EPYC), summing to 2.3 min.", "PBEsol+U search for the lowest filling of the orbitals (52 atoms, 4 k-points, spin-polarised, light settings): 65 s on 4 vCPUs (AMD EPYC).", "PBEsol+U relaxation (52 atoms, 18 k-points, spin-polarised, 10 steps): 85 s on 16 vCPUs (AMD EPYC).", "PBEsol+U single point with band energies, 2 runs (52 atoms, 75 k-points, spin-polarised): 2.5 min (bands at 53 k-points) and 3.7 min (bands at 96 k-points) on 16 vCPUs (AMD EPYC).", "PBEsol+U DFPT permittivity and Born charges with their ground state (52 atoms, 24 k-points, further k-points of its own for the field's response, spin-polarised): 4.0 min on 16 vCPUs (AMD EPYC).", "phonopy, phonon spectrum and thermal properties from given force constants (26 atoms): 14 s on 4 vCPUs (AMD EPYC).", "phonopy, phonon spectrum and thermal properties from given force constants (26 atoms): 2.1 min on 1 vCPU (Intel Xeon).", "phonopy, phonon density of states from given force constants (26 atoms): 44 s on 1 vCPU (Intel Xeon).", "phonopy, phonon dispersion from given force constants (26 atoms): 1 s on 1 vCPU (Intel Xeon).", "Together these used 431 vCPU-hours."]}}